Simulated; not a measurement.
{"formula": "NiPS3", "space_group": "C2/m", "property": "the gap and the moments in a hybrid functional", "method": {"name": "a hybrid functional, starting from the crystal as relaxed in r²SCAN+rVV10", "program": "dft", "settings": {"hybrid": "PBE0"}, "run_in": "PBE0", "as_run": ["The DFT code calculated the crystal as relaxed in r²SCAN+rVV10, with no atom moved and in its magnetic order, in PBE0, which has 25% exact exchange at every range, with the rest of exchange and correlation from PBE."], "in_general": "Bands and any moments are made self-consistent in the hybrid from the ground state's magnetic order, with atoms held and without spin–orbit coupling. The less a crystal screens, the more exact exchange it needs. In our tests against 125 nonmagnetic solids' measured gaps, HSE06 was mostly nearer where PBE0 gave under 5 eV, which averaged 0.5 too wide. PBE0 was nearer above. Beyond 6.5 eV both fell short. The DFT code gives the levels and the moments, and our own scripts find the band edges among them."}, "notes": ["The DFT code calculated the crystal as relaxed in r²SCAN+rVV10, with no atom moved and in its magnetic order, in PBE0, which has 25% exact exchange at every range, with the rest of exchange and correlation from PBE."], "structure": {"cell": {"a": 5.806, "b": 10.053, "c": 6.628, "beta": 106.88}, "sites": [["Ni", "4g", 0, 0.1666, 0], ["P", "4i", 0.4424, 0, 0.8295], ["S", "4i", 0.2384, 0, 0.241], ["S", "8j", 0.2516, 0.3287, 0.2403]], "relaxed_in": "r²SCAN+rVV10", "starting_structure": "a calculated one from the Materials Project"}, "values": {"band_gap_by_PBE0_in_eV": 3.68}, "notes_on_the_results": {"notes": ["Band gap (PBE0): 3.68 eV, indirect. The least direct gap is 3.74 eV. That is in the zone of the magnetic cell, which is twice as large as the crystal's primitive cell and folds its bands. r²SCAN+rVV10's own gap is 1.54 eV, and its least direct gap is 1.64 eV.", "Moments in PBE0: Ni 1.54 (1.39 before) μB, with a net moment of 0.00 μB per formula unit."]}, "run_times": {"this_calculation": ["PBE0 single point with band energies (20 atoms, 18 k-points, bands at 12 k-points, spin-polarised): 63 s on 16 vCPUs (Intel Xeon)."]}}